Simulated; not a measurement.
{"formula": "AlTaO4", "space_group": "C2/m", "property": "Bader charges", "method": {"name": "r²SCAN, with Bader's analysis of the density", "program": "our DFT code", "known_error": "In our tests on over 100 crystals, our DFT code's and VASP's mean charges of an element differed by 0.01 e in the median, and by about 0.3 e at most, in perchlorates, where our DFT code's match a calculation with all the electrons."}, "notes": ["Sites are numbered by element in the order of the structure's list, and are given only where an element's atoms differ by 0.05 e or more.", "A Bader charge is not an oxidation state: in a salt it's usually smaller, and in an alloy it also counts how the atoms share the space.", "Our own script averages the atoms' charges, and gives any maximum of the density on a bond between two like atoms of a non-metal or metalloid to those atoms.", "The values leave out spin–orbit coupling.", "The remaining notes are on the crystal's structure and ground state.", "A real form can lie above another if it is made at high pressure or temperature. DFT can also misrank two forms, as r²SCAN puts rutile above anatase, and hcp Co above bcc.", "In a wide-gap oxide of Ti, V, Nb, Ta, Mo or W, the gap in r²SCAN is typically 0 to 15% below the measured edge of absorption, by our tests."], "structure": {"cell": {"a": 12.13, "b": 3.778, "c": 6.457, "beta": 107.69}, "sites": [["Al", "4i", 0.201, 0, 0.3208], ["Ta", "4i", 0.1057, 0, 0.7335], ["O", "4i", 0.0576, 0, 0.3646], ["O", "4i", 0.1414, 0, 0.0261], ["O", "4i", 0.2623, 0, 0.642], ["O", "4i", 0.3585, 0, 0.2975]], "relaxed_in": "r²SCAN", "starting_structure": "a measured one from the Crystallography Open Database"}, "values": {"mean_charges_e": {"Al": 2.6, "Ta": 3.01, "O": -1.4}, "charges_of_unlike_sites_e": {"O1": -1.37, "O2": -1.29, "O3": -1.59, "O4": -1.36}, "mean_basin_volumes_Å3": {"Al": 3.2, "Ta": 9.6, "O": 14.2}}, "ground_state": {"method": "r²SCAN", "program": "our DFT code", "energy_above_hull_meV_per_atom": 7, "magnetic_order": "none"}, "notes_on_the_results": {"notes": ["The remaining notes are on the crystal's structure and ground state.", "The crystal lies 7 meV per atom above another structure of this formula, a measured one (COD 9004254) in space group Pbcn."]}, "run_times": {"this_property": ["Our DFT code, r²SCAN single point with Bader charges (12 atoms, 288 k-points): 17 s on 4 vCPUs (AMD EPYC)."]}}